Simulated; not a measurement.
{"formula": "TiMnNi2Pt2Al2", "space_group": "P-4m2", "property": "orbital make-up of the electronic states", "method": {"name": "r²SCAN, with Löwdin's projections of the states", "program": "our DFT code", "known_error": "In our tests on 61 crystals, our DFT code and VASP agreed within 0.05 eV on a centre and 1 point on a share nine times in ten, but another choice of orbitals often changes a share by 10 to 60% of itself, and typically moves a centre by 0.1 eV, or by 0.3 for an early metal's d and 0.7 for a metal's p."}, "notes": ["Our DFT code projects the states on free atoms' orbitals, made orthogonal by Löwdin's method, and our own script averages over energy, so counts and shares are approximate.", "A shell's centre is the mean energy of the middle 80% of its filled states, over all its element's atoms, and its marks are the means around their 10% and 90% points. Its count includes its share of the bonds, so a formally empty shell has one too.", "Energies are from the Fermi level, and states are counted down to −12 eV, or −17 for Ti 3d and Al 3p. A shell may have gaps between its marks, so its centre is a mean and needn't be a level. Weight in a distant band can pull a mark far out, and the centre too.", "Densities of states are of both spins, and are converged to about 5%, except beside narrow peaks and in dips. Those at the Fermi level are averaged over about 0.1 eV, so beside a steep edge they take in its tail.", "The rest of the states lies in shells that aren't named, such as most elements' outer s, or in no orbital, as between the atoms. Most metals' empty p shells aren't projected on, so their neighbours' counts and shares take in part of that weight.", "These states are calculated without spin–orbit coupling, which would split Pt 5d.", "The remaining notes are on the crystal's structure and ground state.", "r²SCAN can give a metal moments that are too large, or that the real one lacks, and can choose the wrong order."], "caution": "The crystal's structure or ground state is in some doubt; see the notes after the results.", "structure": {"cell": {"a": 4.387, "c": 5.699}, "sites": [["Ti", "1a", 0, 0, 0], ["Mn", "1c", 0.5, 0.5, 0.5], ["Ni", "2g", 0, 0.5, 0.2544], ["Pt", "2g", 0, 0.5, 0.7578], ["Al", "1b", 0.5, 0.5, 0], ["Al", "1d", 0, 0, 0.5]], "relaxed_in": "r²SCAN", "starting_structure": "a calculated one from the Open Quantum Materials Database"}, "values": {"filled_shells": {"Ti 3d": {"electrons_per_atom": 2.9, "centre_eV": -2.84, "lower_mark_eV": -5.9, "upper_mark_eV": -0.3}, "Mn 3d": {"electrons_per_atom": 5.5, "centre_eV": -3.21, "lower_mark_eV": -5.4, "upper_mark_eV": -1.4}, "Ni 3d": {"electrons_per_atom": 8.9, "centre_eV": -2.16, "lower_mark_eV": -3.7, "upper_mark_eV": -1.1}, "Pt 5d": {"electrons_per_atom": 9.0, "centre_eV": -4.58, "lower_mark_eV": -6.0, "upper_mark_eV": -2.2}, "Al 3p": {"electrons_per_atom": 2.6, "centre_eV": -4.1, "lower_mark_eV": -7.1, "upper_mark_eV": -0.9}}, "states_at_the_fermi_level_per_eV_per_atom": 0.59, "mean_states_per_eV_per_atom_in_ranges_from_the_fermi_level": {"−1.5 to 0 eV": 0.52, "−0.3 to 0 eV": 0.56, "0 to 0.3 eV": 0.58, "0 to 1.5 eV": 0.6}, "shares_at_the_fermi_level_percent": {"Ni 3d": 29, "Ti 3d": 25, "Al 3p": 16, "Pt 5d": 12, "Mn 3d": 6, "the rest": 11}, "states_at_the_fermi_level_per_eV_per_atom_of_its_element": {"Ti 3d": 1.17, "Mn 3d": 0.3, "Ni 3d": 0.69, "Pt 5d": 0.29, "Al 3p": 0.37}}, "ground_state": {"method": "r²SCAN", "program": "our DFT code", "energy_above_hull_meV_per_atom": 24, "magnetic_order": "ferromagnetic", "kind_of_order_is_decided_in_this_method": false}, "notes_on_the_results": {"notes": ["Within 1.5 eV of the Fermi level the density of states, per eV and atom and averaged over about 0.1 eV, is highest (1.21) at the lower end of that range. Within 1.5 eV of the Fermi level it is lowest (0.31) at −0.85 eV.", "The remaining notes are on the crystal's structure and ground state.", "The magnetic order is undecided, since the lowest states are too close to rank with confidence."]}, "run_times": {"this_property": ["Our DFT code, r²SCAN single point with density of states (8 atoms, 384 k-points, 2,700-point k-mesh for the density of states, spin-polarised): 59 s on 16 vCPUs (AMD EPYC)."]}}